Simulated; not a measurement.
{"material": "amorphous In₁₇Sb₁₃Se₇₀", "family": "selector and phase-change alloys", "design": {"base": "Se", "second": "Sb", "second_percent": 13, "third": "In", "third_percent": 17, "fourth": null, "fourth_percent": 0}, "nominal_atomic_percent": {"In": 17.0, "Sb": 13.0, "Se": 70.0}, "method": "A learned potential (a NEP) made 4 melts of about 100 atoms at 1400 K. The DFT code then cooled them on r²SCAN+rVV10's own forces, from 1200 to 300 K at 14 K/ps under 0.3 GPa, at Γ, with large-core PAW datasets, a cutoff of 300 eV, a smearing of 0.15 eV, steps of 10 fs and a loose convergence of the electrons. It then relaxed the atoms and the volume at 0 K, with its usual datasets. The load was chosen to bring six trial glasses near their measured densities when a learned potential cooled them. So fast a quench leaves more disorder than a real glass has, and the composition may really crystallise or unmix. The DFT code calculated the cells in r²SCAN+rVV10 at Γ, without spin. A cell counts as relaxed if no force is over 0.15 eV/Å. A learned potential proposes how the ions follow a strain or a field, and directions in which it slides are pinned. That can leave one cell's modulus a fifth too high. The moduli are Voigt's averages, an upper bound. Neighbours are counted within 0.4 Å of the sum of their covalent radii but not across four-membered rings, and their means are over the atoms. The mean bond length averages each kind of bond's median. The formation energy is from the elements' crystals, in the same build and at the same cutoff but on their own k-meshes, with no correction. The electrons' responses are plain r²SCAN's. ε∞ and the Born charges are by perturbation theory, on a shifted 2×2×2 mesh. The spectrum is the DFT code's, of independent electrons on a 2×2×2 mesh, with the empty bands raised by HSE06's shift. Tauc's line is fitted where α is 100,000 to 400,000 per cm. The index is at 1550 nm, from that spectrum alone. The index leaves out the defects' absorption, below the Tauc gap or under 0.25 eV in r²SCAN. From that cut up to the foot of the range of Tauc's fit, or to 0.2 eV above the cut if that is higher, ε₂ is capped by a curve of Tauc's form, (1 − cut/E)², which is scaled to meet the spectrum there, so that ε₂ falls to zero with no step. That shape is a choice. The index's standard error holds the cut and the cap still. A nearly gapless cell's index can be a fifth from the others'. In plain r²SCAN the mean gap of the cells is 1.18 eV at Γ, but 1.10 eV on the spectrum's mesh, so a gap at Γ can overstate a cell's band gap.", "check_against_measurements": "None of these values has been checked against measurements.", "density_g_per_cm3": {"mean": 5.07, "standard_error": 0.02, "cells": 4}, "youngs_modulus_gpa": null, "refractive_index": {"mean": 2.9, "standard_error": 0.017, "cells": 4}, "static_dielectric_constant": {"mean": 17.266, "standard_error": 0.807, "cells": 4}, "tauc_gap_ev": {"mean": 1.449, "standard_error": 0.018, "cells": 4}, "mean_coordination": {"mean": 2.8, "standard_error": 0.032, "cells": 4}, "mean_bond_length_angstrom": {"mean": 2.595, "standard_error": 0.001, "cells": 4}, "formation_energy_ev_per_atom": {"mean": -0.276, "standard_error": 0.002, "cells": 4}, "reuss_lower_bound_on_youngs_modulus_gpa": null, "neighbours": {"In": {"Se": {"number": 4.368, "median_distance_angstrom": 2.647}}, "Sb": {"Se": {"number": 3.135, "median_distance_angstrom": 2.635}}, "Se": {"In": {"number": 1.061, "median_distance_angstrom": 2.647}, "Sb": {"number": 0.582, "median_distance_angstrom": 2.635}, "Se": {"number": 0.714, "median_distance_angstrom": 2.377}}}, "spectrum": {"note": "Near and below the gap it includes the defect states that so fast a quench leaves. There one cell's transition can dominate, and so coarse a mesh can exaggerate it.", "photon_energy_ev": [0.4, 0.9, 1.4, 1.9, 2.4, 2.9, 3.4, 3.9, 4.4], "epsilon_2": [0.0, 0.0, 0.016, 1.745, 5.082, 7.902, 9.691, 10.343, 10.251]}, "each_cells_hse06_gap_between_levels_at_gamma_ev": [1.632, 1.756, 1.549, 1.55], "hse06_shift_of_the_spectrum_ev": 0.476, "each_cells_refractive_index": [2.922, 2.857, 2.932, 2.89], "notes_on_the_results": {"why_null": "Values of youngs_modulus_gpa and reuss_lower_bound_on_youngs_modulus_gpa that aren't known to be sound are left out.", "remarks": ["HSE06's highest filled and lowest empty levels at Γ may be a defect's.", "HSE06's shift is how much further apart it puts the six levels on each side of the gap, on average, than r²SCAN does.", "Tauc's line is fitted to the cells' mean r²SCAN spectrum of independent electrons, raised by HSE06's shift, where α is 100,000 to 400,000 cm⁻¹.", "The cells that have a spectrum have a mean density of 5.070 g/cm³.", "The index depends on the place and the shape of its cut. With a linear ramp from 0.2 eV below the cut to 0.2 eV above it, in place of the cap, it would be 2.901."]}, "run_times": ["melt and quench on a learned NEP in LAMMPS, and an anneal on PET-MAD-S 1.6, of which only 4 hot melts are used here, 6 runs (100 atoms): 1,182 to 1,535 s each on 4 vCPUs (AMD EPYC, Intel Xeon).", "r²SCAN+rVV10 dynamics in the DFT code, for one of a quench's four stages, 16 runs (100 atoms): 181 to 281 s each on one H100.", "r²SCAN+rVV10 relaxation, 4 runs (100 atoms): 247 to 371 s each on 8 vCPUs (Intel Xeon).", "r²SCAN optical spectrum and HSE06 levels in the DFT code, 4 runs (100 atoms): 129 to 170 s each on 16 vCPUs (AMD EPYC, Intel Xeon).", "r²SCAN+rVV10 elastic constants in the DFT code, with the ions' moves proposed by the learned potential PET-MAD-S 1.6, 4 runs (100 atoms): 172 to 370 s each on 16 vCPUs (AMD EPYC, Intel Xeon).", "r²SCAN response to a field in the DFT code, 4 runs (100 atoms): 21 to 28 s each on one H100.", "r²SCAN+rVV10 force constants in the DFT code, along moves proposed by the learned potential PET-MAD-S 1.6, 4 runs (100 atoms): 152 to 179 s each on 16 vCPUs (AMD EPYC, Intel Xeon)."]}